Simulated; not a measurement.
{"formula": "TaW", "space_group": "Fd-3m", "property": "dilute substitutional solute", "of": {"solute": "Ga"}, "method": {"name": "r²SCAN supercell, relaxed in a fixed cell and corrected for its strain", "program": "dft", "known_error": "In pure non-magnetic metals, plain r²SCAN missed 22 measured heats of solution by 0.13 eV on average and up to 0.5, 32 changes of volume by 0.6 Å³ and up to 3.8, with transition metals' the worst, and 18 bindings with a vacancy by 0.07 eV and up to 0.2, and all three heats at saturation were 0.3 to 0.7 eV too high; no compound was checked."}, "notes": ["One atom of Ga took the place of one of Ta or W in a supercell of 64 atoms that repeats every 11.2 Å, and the atoms were relaxed in the fixed cell. Each of two unlike sites was calculated.", "No site between the atoms was calculated. Each relaxation kept its starting symmetry, so a lower form with less would have been missed. Zero-point motion and the entropy of vibrations are left out.", "The values leave out spin–orbit coupling."], "structure": {"origin_choice": 2, "cell": {"a": 6.449}, "sites": [["Ta", "8a", 0.125, 0.125, 0.125], ["W", "8b", 0.375, 0.375, 0.375]], "relaxed_in": "r²SCAN", "starting_structure": "an ordered model of a disordered alloy, made by putting other elements into a structure from the Materials Project or the Crystallography Open Database and relaxing it with the learned potential PET-OMat"}, "values": {"replaces": "Ta", "heat_of_solution_from_its_element_eV": 0.28, "chemical_potential_of_the_replaced_atom_for_that_heat_from_its_element_eV": -0.03, "heat_of_solution_at_saturation_eV": 1.15, "change_of_volume_Å3_per_solute_atom": -2.4, "strongest_binding_with_a_neighbouring_vacancy_that_is_not_rare_at_that_chemical_potential_eV": 0.37, "that_vacancy_is_of": "Ta"}, "ground_state": {"method": "r²SCAN", "program": "dft", "energy_above_hull_meV_per_atom": 39, "magnetic_order": "none"}, "notes_on_the_results": {"notes": ["Its heat of solution on Ta is 0.28 eV, counted from α-Ga (space group Cmce). That is for the growth of the host that favours the solute most, with a chemical potential, counted from the element at 0 K, of −0.03 eV for Ta, in equilibrium with solid Ta₄W₅ (structure by analogy). It would be 0.41 eV on W, in the growth that favours each. At saturation the heat on Ta is 1.15 eV, with chemical potentials, counted from the elements at 0 K, of −0.87 eV for Ga and −0.03 eV for Ta, in equilibrium with solid Ta₄W₅ (structure by analogy) and solid Ta₂Ga from OQMD. That heat depends on how stable solid Ta₄W₅ and solid Ta₂Ga really are, for which only a predicted structure was used. The higher that is, the less dissolves. The host lies 37 meV per atom above its competing phases, which set the chemical potentials. Its own atoms' are on average that much higher, and one element's may be several times that, which would shift the heats.", "Relaxing moves the nearest atoms: 4 Ta by 0.02 Å inwards on average; 10 W by 0.01 Å inwards on average. By the cell's stress and the host's bulk modulus, each atom of Ga would shrink the crystal by 2.4 Å³, or 15% of a mean atom's volume. No moment was put on the solute.", "Its binding energy with a vacancy of Ta at 2.79 Å is 0.37 eV, so they attract. There the Ga, which is on Ta, moves 0.46 Å towards the empty site, which is 17% of the way. With other neighbours it is 0.46 eV for W at 2.79 Å and 0.46 eV for W at 3.22 Å. Each is counted from the solute and the vacancy in cells of their own, with every cell corrected for its strain. A lone vacancy takes 3.33 eV on Ta and 4.40 eV on W, in the growth for which the heat of solution is given. A kind that takes over 0.3 eV more than the cheapest is rare, and its binding doesn't count.", "The remaining notes are on the crystal's structure and ground state.", "The crystal lies 39 meV per atom above another structure of this formula, one from OQMD in space group Imma."]}, "run_times": {"this_property": ["Choice of a supercell: 3 s on 16 vCPUs (AMD EPYC).", "r²SCAN single point, 3 runs (4 atoms, 3,456 k-points): 7 to 9 s each on 4 vCPUs (AMD EPYC), summing to 25 s.", "r²SCAN single point, 14 runs: from 50 s (63 atoms, 3×3×3 k-mesh, spin-polarised) to 4.7 min (63 atoms, 6×6×6 k-mesh) on 16 vCPUs (AMD EPYC), summing to 26 min.", "r²SCAN relaxation in a fixed cell, 14 runs (3×3×3 k-mesh): from 32 s (64 atoms, 3 steps) to 3.0 min (63 atoms, 6 steps) on 16 vCPUs, summing to 15 min.", "Together these used 11 vCPU-hours.", "Its runs, timed or not, include those on the perfect crystal, but not any shared ones behind its elements' energies and its competing phases."]}}